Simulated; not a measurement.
{"title": "Dissociative adsorption, on bare Ta(110): RuCp₂ dissociates at its bond to Cp", "sort": "dissociative adsorption", "process": "Steps of this sort occur in chemical vapour and atomic layer deposition. These molecules and this surface are one of many combinations that were calculated for comparison, and need not be a working process.", "equation": "RuCp₂ → Ru(C₅H₅)* + C₅H₅*", "notation": "A star marks what is bound to the surface. Cp is cyclopentadienyl.", "surface": "bare Ta(110)", "molecules": ["RuCp₂, bis(cyclopentadienyl)ruthenium"], "series": [{"series": "on several surfaces: RuCp₂ dissociates at its bond to Cp", "what_changes": "the surface", "here": "bare Ta(110)"}, {"series": "on bare Ta(110): M(C₅H₅)₂ dissociates at its bond to Cp", "what_changes": "the central atom M", "here": "Ru"}], "method": {"slab": "The slab was cut from the bulk crystal, with 4 atomic layers. The lowest 2 are held at the bulk's places. The cell has r²SCAN+rVV10's own lattice constants. For this record DFT relaxed all but the 32 held atoms of the slab's 64 (Ta₆₄), in a periodic cell of 11.41 by 11.41 Å at 109° (1.23 nm²) that is 25 Å high.", "dft": "Plane-wave PAW DFT in our DFT code, with a cutoff of 510 eV (around which the plane waves fade out), a 3×3 mesh of k-points shifted from Γ by 0.5 and 0.5 of a step, Gaussian smearing of 0.2 eV and a dipole correction. Each gas is one molecule in a box, at the same cutoff. Structures were converged on r²SCAN+rVV10's own forces, to 0.03 eV/Å unless a doubt says otherwise, by our optimiser, in which a learned potential only chooses the next point. Each energy is then a single point with a search for lower electronic states, magnetic ones included. The values in rev-vdW-DF2 and RPBE are such single points on r²SCAN+rVV10's structures, and not those methods' own minima or saddles. RPBE has no dispersion term, so can put a state that dispersion binds, as it does a large adsorbed molecule, far too high.", "search": "Paths were searched with the potential PET-MAD (PET-MAD-S 1.6, learned from r²SCAN without spin), with D3(BJ) added. From 6 choices of reacting atoms it relaxed 255 poses with the bonds half made, tried to climb from 45 of them to saddles, and drove the bonds from 52 other starts, and found 10 paths, repeats included. The choices were of these sorts: over one Ta atom; with the molecule's Ru brought to a Ta atom bonded to ten Ta, and its C to a Ta atom bonded to ten Ta. A second learned potential made 148 further searches for saddles and relaxed 200 poses of the adsorbed gas. The path that is given began as the second potential's proposal. 4 of the lowest paths were then tried in DFT. The record gives one that runs downhill from the gas if there is one, and otherwise the lowest, preferring those without side reactions. Each saddle has a negative curvature in DFT, and was followed down on both sides. A lower path, or another reaction altogether, may exist. Any barrier between the gas and the path's start wasn't searched for in DFT.", "zero_point_terms": "They are harmonic, from the vibrations of 12 atoms at and around the reacting bonds, with all the others held. Each is for r²SCAN+rVV10's own states, and needn't suit a method whose value is between others. None is given for a value whose free molecule isn't wholly among those atoms.", "warnings": "The optimiser's points go through the program's interface for dynamics, which can warn of a trajectory's energy whenever the search jumps to an unrelated structure. A real change of electronic state at a given structure shows against its single point, and is then listed as a doubt."}, "known_errors": ["This sort of step missed our check against measurements. Against 10 barriers from the gas to the dissociation of H₂, CH₄ and NH₃ on elemental metals, derived from experiments, r²SCAN+rVV10 was off by 0.34 eV on average (55% of their mean size), and too low in 9. Of 24 differences over 0.3 eV between those cases, r²SCAN+rVV10 had the right sign in 24, and was off by 0.26 eV (35%) on average. Most of the references are for a rigid face, where ours relaxes. That of H₂ on Ru is on the way in from the gas, where ours is a later saddle. No precursor was checked.", "In 97 random steps of this kind, searched with one potential, a second search with twice the tries found a path more than 0.1 eV lower, or one with no barrier, in 16, where barriers averaged 0.9 eV. Three slower ones hadn't ended, and neither search can find a mechanism that wasn't among its routes.", "On our structures, mostly of non-metals, VASP's single points repeated 133 of r²SCAN+rVV10's barriers to 0.008 eV on average (1% of their mean size), and 159 reaction energies to 0.012 eV (1%). A finer k-mesh moved such values by under 0.01 eV on average (under 1%), and by 0.17 eV at most.", "Energies are electronic ones, extrapolated to no smearing, with no zero-point, thermal or entropy terms and no spin–orbit coupling. They hold for this slab and coverage, and the slab's size wasn't varied for this case."], "doubts": ["Some of these results are doubtful; see the notes after them."], "reacting_bonds": {"site_and_mechanism": "over one Ta atom", "bonds_to_break": ["Ru65–C66", "Ru65–C67", "Ru65–C68", "Ru65–C69", "Ru65–C70"], "pairs_that_the_search_drew_together": ["Ru65–Ta50", "C66–Ta50"]}, "outcome": "Two saddles were found on the path.", "values": [{"quantity": "barrier, for a later part of the step", "definition": "The energy of saddle 2 less that of intermediate 1. It's the path's largest rise from a minimum to a later saddle.", "eV": {"r²SCAN+rVV10": 0.44, "rev-vdW-DF2": 0.39, "RPBE": 0.22}, "agreement": "The slab's 2 methods with dispersion span 0.05 eV, or 11% of r²SCAN+rVV10's value.", "zero_point_term_to_add_eV": {"r²SCAN+rVV10": -0.03}}, {"quantity": "saddle's energy from the gas, for a later part of the step", "definition": "The energy of saddle 1 less that of the reactants apart. It's negative where the saddle lies below the gas's level.", "eV": {"r²SCAN+rVV10": -3.49, "rev-vdW-DF2": -2.79, "RPBE": -0.75}, "agreement": "The slab's 2 methods with dispersion agree on the sign, and span 0.70 eV, or 20% of r²SCAN+rVV10's value. RPBE, without dispersion, has the same sign as r²SCAN+rVV10."}, {"quantity": "reverse barrier, for a part of the step", "definition": "The energy of saddle 1 less that of the path's end. It's the largest such rise on the way back from the path's end.", "eV": {"r²SCAN+rVV10": 1.6, "rev-vdW-DF2": 1.54, "RPBE": 1.74}, "agreement": "The slab's 2 methods with dispersion span 0.06 eV, or 4% of r²SCAN+rVV10's value.", "zero_point_term_to_add_eV": {"r²SCAN+rVV10": -0.02}}, {"quantity": "reaction energy", "definition": "The energy of the path's end less that of the reactants apart. It's negative where the step releases energy. The product is the minimum in which this path ends, and may not be the lowest.", "eV": {"r²SCAN+rVV10": -5.09, "rev-vdW-DF2": -4.33, "RPBE": -2.49}, "agreement": "The slab's 2 methods with dispersion agree on the sign, and span 0.76 eV, or 15% of r²SCAN+rVV10's value. RPBE, without dispersion, has the same sign as r²SCAN+rVV10."}, {"quantity": "reaction energy to the lowest product found", "definition": "The same equation's energy, to the lowest product of a separate search over sites and conformers, which a learned potential proposed and DFT relaxed. No path to that product was calculated. This case's series take this value. Its route or site, before it relaxed: with the molecule's Ru brought to a Ta atom bonded to ten Ta, and its C to a Ta atom bonded to ten Ta. In it C66 is bonded to H71, C67, C70, Ta49 and Ta61; C67 is bonded to H72, C68, C66, Ta61 and Ta64; C68 is bonded to H73, C69, C67 and Ta64; C69 is bonded to H74, C68, C70, Ta52 and Ta64; C70 is bonded to H75, C69, C66, Ta49 and Ta52.", "eV": {"r²SCAN+rVV10": -5.26, "rev-vdW-DF2": -4.45, "RPBE": -2.66}, "agreement": "The slab's 2 methods with dispersion agree on the sign, and span 0.81 eV, or 15% of r²SCAN+rVV10's value. RPBE, without dispersion, has the same sign as r²SCAN+rVV10."}], "rate_constants": {"about": "log₁₀ of rates in s⁻¹ over one saddle at one site, by harmonic transition-state theory. Each takes its method's energies, and r²SCAN+rVV10's quantum vibrations of the atoms that the zero-point terms cover, with those under 50 cm⁻¹ raised to that. The spread is that of the methods with dispersion. It isn't the whole error, since tunnelling, other paths, anharmonic motion and the other atoms' entropy are left out. None is given where a barrier is too low for the theory, or from a molecule that the method binds by under 3kT. They haven't been checked against measurements, and aren't rates of growth or etching.", "tables": [{"of": "From intermediate 1 over saddle 2. That saddle is only a later part's, and an earlier one may lie higher.", "rates": [{"celsius": 100, "log10_per_second": {"r²SCAN+rVV10": 7.4, "rev-vdW-DF2": 8.1, "RPBE": 10.4}, "spread_in_decades": 0.7}, {"celsius": 200, "log10_per_second": {"r²SCAN+rVV10": 8.6, "rev-vdW-DF2": 9.2, "RPBE": 11.0}, "spread_in_decades": 0.6}, {"celsius": 300, "log10_per_second": {"r²SCAN+rVV10": 9.5, "rev-vdW-DF2": 9.9, "RPBE": 11.4}, "spread_in_decades": 0.4}, {"celsius": 400, "log10_per_second": {"r²SCAN+rVV10": 10.1, "rev-vdW-DF2": 10.4, "RPBE": 11.7}, "spread_in_decades": 0.3}]}, {"of": "Backwards from the path's end over saddle 1. That saddle is only a later part's, and an earlier one may lie higher.", "rates": [{"celsius": 100, "log10_per_second": {"r²SCAN+rVV10": -8.8, "rev-vdW-DF2": -7.9, "RPBE": -10.6}, "spread_in_decades": 0.9}, {"celsius": 200, "log10_per_second": {"r²SCAN+rVV10": -4.2, "rev-vdW-DF2": -3.6, "RPBE": -5.7}, "spread_in_decades": 0.6}, {"celsius": 300, "log10_per_second": {"r²SCAN+rVV10": -1.3, "rev-vdW-DF2": -0.7, "RPBE": -2.5}, "spread_in_decades": 0.6}, {"celsius": 400, "log10_per_second": {"r²SCAN+rVV10": 0.8, "rev-vdW-DF2": 1.2, "RPBE": -0.2}, "spread_in_decades": 0.4}]}]}, "notes": ["In the potential, 1 of the 10 paths that were found reached the product with no saddle."], "states": {"about": "All of these are r²SCAN+rVV10's, unless a key names another method. An atom's number is its place in the cell, and a bonded neighbour is any atom within about 1.3 times the sum of the covalent radii, which at a saddle can be a mere contact. Energies count from the surface before the step, with any arriving gas far away. An imaginary wavenumber is from DFT's curvature along a direction that the optimiser's model gave, so its size is a lower limit. Stiff vibrations are the harmonic ones above 1300 cm⁻¹, of the atoms around the reacting bonds alone. Where a molecule has no bound empty level, its LUMO is a state of its box. A d band's centre is taken from 10 eV below the Fermi level to 5 eV above. The dipole is the whole cell's, and is positive where its positive end is on top.", "in_order": [{"state": "the surface before the step", "is": "a minimum", "bonded_neighbours_Å": {"Ta50": "10 Ta at 2.78 to 3.30"}, "bader_charges_e": {"Ta50": -0.13}, "work_function_eV": 4.98, "d_band_centres_from_the_fermi_level_eV": {"Ta50": 0.65}, "dipole_e_Å": 0.04}, {"state": "the arriving gas", "is": "a molecule of RuC₁₀H₁₀", "lengths_Å": {"Ru65–C66": 2.18, "Ru65–C67": 2.18, "Ru65–C68": 2.18, "Ru65–C69": 2.18, "Ru65–C70": 2.18}, "bonded_neighbours_Å": {"Ru65": "10 C at 2.18 to 2.18", "C66": "H71 1.08, C67 1.43, C70 1.43, Ru65 2.18", "C67": "H72 1.08, C68 1.43, C66 1.43, Ru65 2.18", "C68": "H73 1.08, C67 1.43, C69 1.43, Ru65 2.18", "C69": "H74 1.08, C70 1.43, C68 1.43, Ru65 2.18", "C70": "H75 1.08, C69 1.43, C66 1.43, Ru65 2.18"}, "bader_charges_e": {"Ru65": 0.66, "C66": -0.11, "C67": -0.11, "C68": -0.11, "C69": -0.11, "C70": -0.11}, "homo_lumo_gap_eV": {"r²SCAN+rVV10": 4.28}}, {"state": "the path's start", "is": "a minimum", "energy_eV": -3.71, "lengths_Å": {"Ru65–C66": 4.18, "Ru65–C67": 3.35, "Ru65–C68": 2.18, "Ru65–C69": 2.22, "Ru65–C70": 3.48, "Ru65–Ta50": 2.71, "C66–Ta50": 2.81}, "stiff_vibrations_per_cm": [1336, 2867, 2918, 2942, 3116, 3162], "bonded_neighbours_Å": {"Ta50": "C70 2.30, C69 2.47, C67 2.57, C68 2.70, Ru65 2.71, 10 Ta at 2.82 to 3.41", "Ru65": "C68 2.18, C69 2.22, C77 2.25, C78 2.28, C76 2.28, C79 2.31, C80 2.32, Ta55 2.60, Ta50 2.71, Ta54 2.95, Ta51 3.39", "C66": "H71 1.10, C67 1.52, C70 1.55, Ta61 2.24, Ta62 2.43", "C67": "H72 1.10, C68 1.50, C66 1.52, Ta62 2.24, Ta50 2.57", "C68": "H73 1.09, C69 1.44, C67 1.50, Ru65 2.18, Ta50 2.70", "C69": "H74 1.08, C68 1.44, C70 1.53, Ru65 2.22, Ta50 2.47", "C70": "H75 1.11, C69 1.53, C66 1.55, Ta50 2.30, Ta49 2.42, Ta61 2.61"}, "bader_charges_e": {"Ta50": 0.67, "Ru65": -0.17, "C66": -0.47, "C67": -0.46, "C68": -0.15, "C69": -0.22, "C70": -0.56, "sum over the atoms from the gas": -2.2}, "work_function_eV": 3.61, "dipole_e_Å": 0.96, "other_bonds_since_the_reactants": "Ta49–C70, Ta50–C67, Ta50–C68, Ta50–C69, Ta50–C70, Ta51–Ru65, Ta54–Ru65, Ta55–Ru65 and 4 more formed"}, {"state": "saddle 1", "is": "a saddle", "energy_eV": -3.49, "lengths_Å": {"Ru65–C66": 4.4, "Ru65–C67": 3.42, "Ru65–C68": 2.21, "Ru65–C69": 2.55, "Ru65–C70": 3.87, "Ru65–Ta50": 2.67, "C66–Ta50": 3.03}, "imaginary_wavenumber_per_cm": 176, "stiff_vibrations_per_cm": [1338, 2965, 3000, 3025, 3120, 3192], "bonded_neighbours_Å": {"Ta50": "C67 2.46, C68 2.49, C69 2.56, C70 2.77, Ru65 2.67, 10 Ta at 2.82 to 3.44", "Ru65": "C68 2.21, C77 2.27, C76 2.29, C80 2.31, C78 2.31, C79 2.33, Ta55 2.60, Ta50 2.67, Ta54 2.75", "C66": "H71 1.09, C67 1.51, C70 1.54, Ta61 2.28, Ta62 2.43", "C67": "H72 1.10, C68 1.50, C66 1.51, Ta62 2.24, Ta50 2.46", "C68": "H73 1.09, C69 1.44, C67 1.50, Ru65 2.21, Ta50 2.49", "C69": "H74 1.08, C68 1.44, C70 1.49, Ta50 2.56", "C70": "H75 1.10, C69 1.49, C66 1.54, Ta61 2.38, Ta49 2.48, Ta50 2.77"}, "bader_charges_e": {"Ta50": 0.55, "Ru65": -0.24, "C66": -0.43, "C67": -0.46, "C68": -0.21, "C69": -0.23, "C70": -0.49, "sum over the atoms from the gas": -2.19}, "work_function_eV": 3.52, "dipole_e_Å": 1.02, "other_bonds_since_the_reactants": "Ta49–C70, Ta54–Ru65, Ta55–Ru65, Ta61–C66, Ta61–C70, Ta62–C66 and Ta62–C67 formed"}, {"state": "intermediate 1", "is": "a minimum", "energy_eV": -4.53, "lengths_Å": {"Ru65–C66": 4.58, "Ru65–C67": 3.37, "Ru65–C68": 2.21, "Ru65–C69": 3.11, "Ru65–C70": 4.46, "Ru65–Ta50": 2.63, "C66–Ta50": 3.19}, "stiff_vibrations_per_cm": [3003, 3020, 3067, 3069, 3084], "bonded_neighbours_Å": {"Ta50": "C68 2.22, C67 2.38, C69 2.47, Ru65 2.63, 10 Ta at 2.86 to 3.60", "Ru65": "C68 2.21, C76 2.30, C77 2.31, C80 2.31, C79 2.31, C78 2.32, Ta55 2.55, Ta50 2.63, Ta54 2.72", "C66": "H71 1.09, C67 1.51, C70 1.55, Ta61 2.31, Ta62 2.43", "C67": "H72 1.09, C66 1.51, C68 1.54, Ta62 2.25, Ta50 2.38", "C68": "H73 1.09, C69 1.52, C67 1.54, Ru65 2.21, Ta50 2.22", "C69": "H74 1.10, C70 1.50, C68 1.52, Ta49 2.22, Ta50 2.47", "C70": "H75 1.09, C69 1.50, C66 1.55, Ta61 2.29, Ta49 2.46"}, "bader_charges_e": {"Ta50": 0.77, "Ru65": -0.3, "C66": -0.43, "C67": -0.48, "C68": -0.3, "C69": -0.44, "C70": -0.43, "sum over the atoms from the gas": -2.58}, "work_function_eV": 3.73, "dipole_e_Å": 0.88, "other_bonds_since_the_reactants": "Ta49–C69, Ta49–C70, Ta50–C67, Ta50–C68, Ta50–C69, Ta54–Ru65, Ta55–Ru65, Ta61–C66 and 3 more formed"}, {"state": "saddle 2", "is": "a saddle", "energy_eV": -4.09, "lengths_Å": {"Ru65–C66": 5.21, "Ru65–C67": 4.06, "Ru65–C68": 2.83, "Ru65–C69": 3.49, "Ru65–C70": 4.93, "Ru65–Ta50": 3.14, "C66–Ta50": 3.13}, "imaginary_wavenumber_per_cm": 74, "stiff_vibrations_per_cm": [3025, 3048, 3060, 3074, 3179], "bonded_neighbours_Å": {"Ta50": "C68 2.19, C67 2.39, C69 2.44, 10 Ta at 2.81 to 3.57, Ru65 3.14", "Ru65": "C76 2.24, C80 2.34, C77 2.38, C79 2.47, C78 2.51, Ta55 2.41, Ta54 2.47, Ta59 3.08, Ta50 3.14", "C66": "H71 1.09, C67 1.52, C70 1.53, Ta61 2.33, Ta62 2.40", "C67": "H72 1.09, C68 1.50, C66 1.52, Ta62 2.31, Ta50 2.39", "C68": "H73 1.08, C69 1.48, C67 1.50, Ta50 2.19", "C69": "H74 1.09, C68 1.48, C70 1.51, Ta49 2.28, Ta50 2.44", "C70": "H75 1.09, C69 1.51, C66 1.53, Ta61 2.31, Ta49 2.44"}, "bader_charges_e": {"Ta50": 0.62, "Ru65": -0.39, "C66": -0.43, "C67": -0.45, "C68": -0.28, "C69": -0.41, "C70": -0.42, "sum over the atoms from the gas": -2.6}, "work_function_eV": 3.91, "dipole_e_Å": 0.75, "other_bonds_since_the_reactants": "Ta49–C69, Ta49–C70, Ta50–C68, Ta54–Ru65, Ta55–Ru65, Ta59–Ru65, Ta61–C66, Ta61–C70 and 2 more formed"}, {"state": "the path's end", "is": "a minimum", "energy_eV": -5.09, "lengths_Å": {"Ru65–C66": 6.34, "Ru65–C67": 5.47, "Ru65–C68": 4.14, "Ru65–C69": 4.29, "Ru65–C70": 5.78, "Ru65–Ta50": 4.27, "C66–Ta50": 3.1}, "stiff_vibrations_per_cm": [1318, 1326, 3050, 3059, 3064, 3076, 3217], "bonded_neighbours_Å": {"Ta50": "C68 2.23, C69 2.45, C67 2.48, 10 Ta at 2.82 to 3.47", "Ru65": "C78 2.31, C79 2.33, C77 2.33, C80 2.40, C76 2.40, Ta54 2.43, Ta59 2.50, Ta55 2.81, Ta58 2.82", "C66": "H71 1.09, C67 1.50, C70 1.54, Ta61 2.31, Ta62 2.45", "C67": "H72 1.09, C68 1.45, C66 1.50, Ta62 2.37, Ta50 2.48", "C68": "H73 1.08, C67 1.45, C69 1.45, Ta50 2.23", "C69": "H74 1.09, C68 1.45, C70 1.51, Ta49 2.37, Ta50 2.45", "C70": "H75 1.09, C69 1.51, C66 1.54, Ta61 2.32, Ta49 2.42"}, "bader_charges_e": {"Ta50": 0.41, "Ru65": -0.69, "C66": -0.42, "C67": -0.36, "C68": -0.22, "C69": -0.38, "C70": -0.43, "sum over the atoms from the gas": -2.62}, "work_function_eV": 4.04, "dipole_e_Å": 0.67, "other_bonds_since_the_reactants": "Ta49–C69, Ta49–C70, Ta50–C67, Ta50–C68, Ta50–C69, Ta54–Ru65, Ta55–Ru65, Ta58–Ru65 and 5 more formed"}]}, "structures": {"about": "Positions in Å of the reacting groups and the atoms that hold them, with the vacuum along +z. The slab is periodic in its plane, so two bonded atoms may be printed a cell apart. The minima and saddles are r²SCAN+rVV10's.", "the path's start": "Ta49 3.87 5.29 12.90; Ta50 2.95 8.07 13.09; Ta51 1.92 10.76 12.95; Ta54 5.77 8.01 12.97; Ta55 4.74 10.79 12.89; Ta58 8.56 8.07 12.90; Ta59 7.63 10.75 12.86; Ta61 0.91 5.34 12.92; Ta62 -0.01 8.04 12.96; Ru65 4.23 9.43 15.04; C66 1.07 6.71 14.69; C67 1.12 8.22 14.88; C68 2.34 8.55 15.67; C69 3.27 7.47 15.46; C70 2.59 6.39 14.62; H71 0.49 6.15 15.43; H72 0.20 8.69 15.26; H73 2.18 9.03 16.63; H74 3.99 7.10 16.18; H75 2.87 5.40 15.02; C76 6.12 10.56 15.65; C77 6.05 9.33 16.38; C78 4.90 9.41 17.22; C79 4.26 10.66 17.00; C80 5.01 11.38 16.04; H81 7.02 10.94 15.15; H82 6.77 8.53 16.34; H83 4.56 8.64 17.89; H84 3.35 11.01 17.46; H85 4.83 12.39 15.70", "saddle 1": "Ta49 3.86 5.36 12.94; Ta50 2.90 8.14 13.07; Ta51 1.93 10.78 12.91; Ta54 5.79 7.97 12.96; Ta55 4.74 10.79 12.90; Ta58 8.58 8.06 12.89; Ta59 7.62 10.76 12.87; Ta61 0.95 5.31 12.91; Ta62 -0.01 8.01 12.97; Ru65 4.43 9.24 14.97; C66 0.88 6.64 14.76; C67 1.19 8.12 14.85; C68 2.52 8.28 15.53; C69 3.21 7.03 15.36; C70 2.29 6.01 14.75; H71 0.22 6.24 15.53; H72 0.41 8.77 15.26; H73 2.49 8.79 16.49; H74 4.03 6.70 15.97; H75 2.40 5.06 15.27; C76 6.31 10.35 15.63; C77 6.30 9.06 16.25; C78 5.19 9.03 17.14; C79 4.51 10.28 17.06; C80 5.19 11.09 16.12; H81 7.19 10.81 15.15; H82 7.05 8.29 16.12; H83 4.90 8.19 17.75; H84 3.61 10.55 17.58; H85 4.95 12.11 15.86", "saddle 2": "Ta49 3.74 5.38 13.03; Ta50 3.00 8.16 13.06; Ta51 1.85 10.83 12.90; Ta54 5.80 8.00 12.89; Ta55 4.71 10.88 12.86; Ta58 8.61 8.07 12.87; Ta59 7.50 10.73 13.03; Ta61 0.90 5.28 12.93; Ta62 0.09 8.00 13.03; Ru65 5.26 9.51 14.77; C66 0.92 6.64 14.82; C67 1.47 8.06 14.89; C68 2.92 7.98 15.25; C69 3.34 6.60 14.91; C70 2.13 5.70 14.84; H71 0.16 6.39 15.57; H72 0.90 8.80 15.45; H73 3.25 8.46 16.16; H74 4.25 6.24 15.40; H75 2.07 4.90 15.57; C76 7.02 10.31 15.90; C77 6.94 8.95 16.35; C78 5.78 8.82 17.12; C79 5.12 10.08 17.17; C80 5.89 11.01 16.45; H81 7.91 10.79 15.48; H82 7.68 8.18 16.16; H83 5.43 7.90 17.58; H84 4.20 10.30 17.69; H85 5.69 12.07 16.33", "the path's end": "Ta49 3.73 5.38 13.03; Ta50 2.83 8.15 13.03; Ta51 1.84 10.82 12.89; Ta54 5.69 7.99 12.83; Ta55 4.74 10.73 12.98; Ta58 8.52 8.10 12.99; Ta59 7.63 10.83 12.84; Ta61 0.90 5.27 12.92; Ta62 0.01 7.97 13.03; Ru65 6.60 9.39 14.60; C66 0.87 6.57 14.84; C67 1.33 7.99 15.00; C68 2.75 8.00 15.25; C69 3.29 6.69 14.95; C70 2.14 5.71 14.83; H71 0.10 6.23 15.54; H72 0.70 8.73 15.49; H73 3.28 8.77 15.79; H74 4.23 6.39 15.41; H75 2.14 4.89 15.55; C76 7.93 9.99 16.50; C77 7.43 8.67 16.66; C78 6.01 8.74 16.73; C79 5.64 10.11 16.60; C80 6.83 10.88 16.46; H81 8.97 10.27 16.41; H82 8.02 7.77 16.74; H83 5.34 7.91 16.90; H84 4.64 10.51 16.64; H85 6.88 11.95 16.34"}, "notes_on_the_results": {"doubts": ["At the path's start Ru65–C66, Ru65–C67 and Ru65–C70 parted already. No saddle was located for that, and one may lie higher."]}, "run_times": ["search for the step's paths with the learned potential PET-MAD and D3(BJ) (85 atoms): 12,765 s on 16 vCPUs (AMD EPYC).", "first guesses at the step's saddles with the learned potential PET-MAD and D3(BJ) (85 atoms): 289 s on 16 vCPUs (Intel Xeon).", "searches for saddles and their ends with a learned potential, and not DFT, 3 runs (85 atoms): 31 to 527 s each on one shared H100.", "turning groups about their bonds, with no energies: 2 s on 4 vCPUs (Intel Xeon).", "relaxations with a learned potential, and not DFT, 2 runs (85 atoms): 33 to 73 s each on one shared H100.", "checks of the proposed structures with the learned potential PET-MAD and D3(BJ) (85 atoms): 269 s on 8 vCPUs (Intel Xeon).", "r²SCAN+rVV10 relaxation in our DFT code, with the learned potential PET-MAD choosing the steps, 6 runs (64 to 85 atoms): 187 to 2,275 s each on 16 vCPUs (AMD EPYC, AMD EPYC 9755, Intel Xeon).", "r²SCAN+rVV10 single point in our DFT code, with a search for lower electronic states, 11 runs (64 to 85 atoms): 1,110 to 3,770 s each on 16 vCPUs (AMD EPYC, AMD EPYC 9755, Intel Xeon).", "r²SCAN+rVV10 relaxation of a molecule in our DFT code, with the learned potential PET-MAD choosing the steps (21 atoms): 40 s on 8 vCPUs (AMD EPYC).", "r²SCAN+rVV10 single point of a molecule in our DFT code, with a search for lower electronic states (21 atoms): 50 s on 8 vCPUs (AMD EPYC).", "r²SCAN+rVV10 search for saddles and their ends in our DFT code, with the learned potential PET-MAD choosing the steps (85 atoms): 11,025 s on 16 vCPUs (AMD EPYC).", "search for the lowest product with the learned potential PET-MAD and D3(BJ) (85 atoms): 477 s on 16 vCPUs (AMD EPYC).", "rev-vdW-DF2 single point in our DFT code, with a search for lower electronic states, 2 runs (64 to 85 atoms): 635 to 1,606 s each on 16 vCPUs (AMD EPYC, Intel Xeon).", "RPBE single point in our DFT code, with a search for lower electronic states, 2 runs (64 to 85 atoms): 796 to 1,653 s each on 16 vCPUs (AMD EPYC, Intel Xeon).", "rev-vdW-DF2 single point of a molecule in our DFT code, with a search for lower electronic states (21 atoms): 38 s on 8 vCPUs (AMD EPYC).", "RPBE single point of a molecule in our DFT code, with a search for lower electronic states (21 atoms): 23 s on 8 vCPUs (AMD EPYC).", "rev-vdW-DF2 single points on 5 structures in our DFT code, with a search for lower electronic states (85 atoms): 4,769 s on 16 vCPUs (Intel Xeon).", "RPBE single points on 5 structures in our DFT code, with a search for lower electronic states (85 atoms): 5,861 s on 16 vCPUs (Intel Xeon).", "r²SCAN+rVV10 force constants by finite differences in our DFT code, 6 runs (64 to 85 atoms): 456 to 9,375 s each on 16 vCPUs (AMD EPYC, Intel Xeon).", "r²SCAN+rVV10 force constants by finite differences in our DFT code (21 atoms): 530 s on 8 vCPUs (AMD EPYC)."]}